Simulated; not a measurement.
{"formula": "Zr4FeRh", "space_group": "I422", "property": "Bader charges", "method": {"name": "r²SCAN, with Bader's analysis of the density", "program": "our DFT code", "known_error": "In our tests on over 100 crystals, our DFT code's and VASP's mean charges of an element differed by 0.01 e in the median, and by about 0.3 e at most, in perchlorates, where our DFT code's match a calculation with all the electrons."}, "notes": ["A Bader charge is not an oxidation state: in a salt it's usually smaller, and in an alloy it also counts how the atoms share the space.", "Our own script averages the atoms' charges, and gives any maximum of the density on a bond between two like atoms of a non-metal or metalloid to those atoms.", "Electrons between the atoms, as in an electride, count as an atom's unless the density has a maximum there.", "The remaining notes are on the crystal's structure and ground state.", "r²SCAN puts the magnetic metals Cr, Fe and Co too low in energy beside many of their compounds, so one that has been made can seem unstable, most of all where that element is among its competing phases.", "r²SCAN can give a metal moments that are too large, or that the real one lacks, and can choose the wrong order."], "caution": "The crystal's structure or ground state is in some doubt; see the notes after the results.", "structure": {"cell": {"a": 6.618, "c": 5.348}, "sites": [["Zr", "8j", 0.1628, 0.6628, 0.25], ["Fe", "2a", 0, 0, 0], ["Rh", "2b", 0, 0, 0.5]], "relaxed_in": "r²SCAN", "starting_structure": "a calculated one, made by putting other elements into a structure from the Materials Project or the Crystallography Open Database and relaxing it with the learned potential PET-OMat"}, "values": {"mean_charges_e": {"Zr": 0.83, "Fe": -1.26, "Rh": -2.05}, "mean_basin_volumes_Å3": {"Zr": 18.5, "Fe": 19.3, "Rh": 23.7}}, "ground_state": {"method": "r²SCAN", "program": "our DFT code", "energy_above_hull_meV_per_atom": 62, "magnetic_order": "ferromagnetic"}, "notes_on_the_results": {"notes": ["The remaining notes are on the crystal's structure and ground state.", "Another structure of this formula, one from Alexandria in space group P4/mcc, lies 9 meV per atom below the crystal."]}, "run_times": {"this_property": ["Our DFT code, r²SCAN single point with Bader charges (6 atoms, 9×9×9 k-mesh, spin-polarised): 75 s on 4 vCPUs (AMD EPYC)."]}}